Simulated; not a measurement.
{"formula": "KGeF3", "space_group": "P2_1/m", "property": "spin–orbit splittings at the band edges", "method": {"name": "r²SCAN with spin–orbit coupling", "program": "dft", "known_error": "In our tests on 11 semiconductors with no atom heavier than tellurium, r²SCAN's split-off energies were typically 5% under the measured ones (in Carrier and Wei, arXiv:cond-mat/0403409), while its gaps are usually too narrow, and its spin splittings have had only one test against measurement (Sakano et al., arXiv:1205.3005)."}, "notes": ["The bands, and so the gap, were made self-consistent with spin–orbit coupling, with no atom moved.", "The crystal has an inversion, which with time reversal keeps every level twofold, so no band's spins are split.", "Coordinates of k are in the reciprocal axes of the conventional cell.", "The remaining notes are on the crystal's structure and ground state.", "The gap of a halide in r²SCAN+rVV10 is typically 25 to 35% too narrow, by our tests."], "values": {"r²SCAN_gap_without_the_coupling_eV": 4.16, "r²SCAN_gap_with_the_coupling_eV": 4.16, "valence_top_at": "zone-boundary point k = (0.5, 0, 0)", "conduction_bottom_at": "near k = (0.5, 0.19, −0.47)", "valence_spin_splitting_meV": 0, "valence_spin_splitting_coefficient_α_eV_Å": 0, "conduction_spin_splitting_meV": 0, "conduction_spin_splitting_coefficient_α_eV_Å": 0}, "structure": {"cell": {"a": 4.563, "b": 5.505, "c": 7.067, "beta": 98.66}, "sites": [["K", "2e", 0.1986, 0.25, 0.3382], ["Ge", "2e", 0.3965, 0.25, 0.859], ["F", "2e", 0.7786, 0.25, 0.8032], ["F", "4f", 0.2956, 0.0136, 0.6773]], "relaxed_in": "r²SCAN+rVV10", "starting_structure": "a calculated one, made by putting other elements into a structure from the Materials Project or the Crystallography Open Database and relaxing it with the learned potential PET-OMat"}, "ground_state": {"method": "r²SCAN+rVV10", "program": "dft", "energy_above_hull_meV_per_atom": 85, "magnetic_order": "none"}, "notes_on_the_results": {"notes": ["Without the coupling, neither edge is a threefold level that lies clear of the other bands, so no split-off energy is given."]}, "run_times": {"this_property": ["r²SCAN single point, 2 runs (10 atoms): 7 s (60 k-points) and 11 s (224 k-points) on 4 vCPUs (AMD EPYC).", "r²SCAN single point with band energies (10 atoms, 60 k-points, bands at 116 k-points): 6 s on 16 vCPUs (AMD EPYC).", "r²SCAN single point with band energies, 3 runs (10 atoms, 60 k-points): from 7 s (bands at 15 k-points) to 12 s (bands at 69 k-points) on 4 vCPUs (AMD EPYC), summing to 30 s.", "r²SCAN+SOC single point with band energies (10 atoms, 60 k-points, with a search for the band edges over many further k-points): 12 s on 16 vCPUs (AMD EPYC).", "Together these used 8.0 vCPU-minutes."]}}